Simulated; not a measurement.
{"step": "CHCH2CHC* → CCH2CHC* + H*", "face": "Ir(211)", "about": "Part of a network of reactions for the thermal atomic layer deposition of Ir on itself. The slab was cut from the crystal at rev-vdW-DF2's lattice (a = 3.859 Å), and is 8.5 Å thick, with its lowest 50% of atoms held. It has (111) terraces three atoms wide, between (100) steps. In rev-vdW-DF2's tests of this slab with Cl, CO and an adatom, a finer k-mesh than the energies' moved an energy of adsorption by up to 0.008 eV (0.4%), a wider cell (where the site was the same) by 0.009 eV (0.5%), and more held layers by 0.02 eV (1.2%), where the percentages are of those energies' mean size.", "method": "Plane-wave PAW DFT in our DFT code. rev-vdW-DF2 made the structures and vibrations, from starts that learned potentials proposed, and r²SCAN+rVV10, optB88-vdW and RPBE are single points on those structures. optB88-vdW is close kin to rev-vdW-DF2, so their agreement shows little, and RPBE has no dispersion, so it binds large fragments too weakly. A star marks what is adsorbed. Each fragment is alone in its cell on a clean face, where a film that grows is crowded and rough. Energies are electronic, with no zero-point energy unless they say so. The slab is Ir72, with its lowest 36 atoms held, in a cell of 1.09 nm² by 25 Å, with a dipole correction. Its k-mesh is 2×2 shifted for structures and 3×3 shifted for energies, which are extrapolated from a Gaussian smearing of 0.2 eV. Each energy had a search for lower electronic states. rev-vdW-DF2's also tested for a magnet, and the other methods have spin only where it found one. Wavenumbers are with the slab held still, so by the reduced mass the stretch of a bond to one of its atoms is too low, by up to about half where that atom is much the lighter. Reactants and products are each at their lowest found, and apart, from runs that aren't among those timed here. Atoms count as bonded within 1.22 times the sum of their covalent radii plus 0.1 Å, and hollows of different stacking aren't told apart.", "search": "The learned potential PET-MAD began 18 scans and 40 guesses with the bonds half made, and refined the lowest, which it also tried at 24 other places. Another learned potential climbed from 32 copies of the lowest tops. DFT tried 2 of the lowest paths, and a lower one may exist. Moves between sites and conformers are taken to be faster than the step. One calculator jumped between all these structures, which is the likely cause of any warning on its trajectory's energy.", "known_errors": ["Against 15 barriers of small molecules on Ru, Rh, Ir and NiAl, derived from measurements (three are those of functionals that match molecular beams, one of them RPBE), the mean absolute error was 0.41 eV (46% of the mean size) in rev-vdW-DF2, 0.50 (55%) in r²SCAN+rVV10, 0.35 (39%) in optB88-vdW and 0.16 (18%) in RPBE. On average rev-vdW-DF2 put the 7 from the gas 0.56 eV (77%) too low, the 5 splittings on the surface 0.29 eV (31%) too low and the 3 recombinations 0.28 eV (22%) too high. In rev-vdW-DF2, 29 differences between them of over 0.2 eV (0.87 on average) were 58% off, and 86% had the right sign. So rev-vdW-DF2 missed our pass mark (0.2 eV and 25%, with differences under 50% off and 85% right in sign). RPBE met it. Trends between faces are barely tested. No measured case had a halogen, a precursor or a large ligand, or was on Mo or a silicide.", "A random 162 steps were searched again on PET-MAD alone, about three times as hard and from another seed. In rev-vdW-DF2 its top was over 0.1 eV lower (about 14% of a typical barrier) in 24, and that much higher in 11. Only 10 of the lower ones were converged saddles that lead to the products, and those were at most 0.5 eV lower.", "As a test of the program alone, VASP made r²SCAN+rVV10 single points on the same structures for 1099 steps of smaller fragments without spin. Its barriers differed from our DFT code's by a mean 0.004 eV (0.6% of their mean size), and by at most 0.03."], "outcome": "The top is a saddle that was converged on DFT's forces, with a negative curvature along its mode. DFT relaxations from its two sides gave the structures before and after it. Those could stop at 0.05 eV/Å, so either may be a shelf and no true minimum.", "top_above_the_reactants_eV": {"rev-vdW-DF2": 0.27, "r²SCAN+rVV10": 0.16, "optB88-vdW": 0.38, "RPBE": 0.27, "range": "0.22 eV, 81% of their mean size (0.22 eV without RPBE)"}, "reaction_energy_eV": {"rev-vdW-DF2": -0.63, "r²SCAN+rVV10": -0.82, "optB88-vdW": -0.57, "RPBE": -0.59, "range": "0.25 eV, 38% of their mean size (0.25 eV without RPBE)", "signs": "agree"}, "rates": {"about": "By transition-state theory, at kT/h over the highest in free energy of the top and the two sides, with no tunnelling, diffusion or count of equivalent paths. Where two fragments meet, a constant is per site, and is to be multiplied by both coverages. The adsorbate's atoms vibrate harmonically on a rigid slab, with imaginary modes and those under 50 cm⁻¹ raised to that, which understates the entropy of what is loosely bound.", "°C": [200, 300, 400], "forward": {"rev-vdW-DF2_zero_point_change_to_the_top_eV": -0.12, "rev-vdW-DF2_prefactor_over_the_top_at_300_°C_per_s": "8.1e+12", "log10_rate_constant_per_s": {"rev-vdW-DF2": [11.3, 11.6, 11.9], "r²SCAN+rVV10": [12.4, 12.5, 12.6], "optB88-vdW": [10.1, 10.6, 11.0], "RPBE": [11.2, 11.6, 11.8], "range": [2.3, 1.9, 1.6], "range_without_RPBE": [2.3, 1.9, 1.6]}}, "backward": {"rev-vdW-DF2_zero_point_change_to_the_top_eV": -0.01, "rev-vdW-DF2_prefactor_over_the_top_at_300_°C_per_s": "7.6e+12", "log10_rate_constant_per_s": {"rev-vdW-DF2": [3.4, 5.1, 6.3], "r²SCAN+rVV10": [2.5, 4.3, 5.6], "optB88-vdW": [2.9, 4.7, 5.9], "RPBE": [3.8, 5.4, 6.5], "range": [1.3, 1.1, 0.9], "range_without_RPBE": [0.9, 0.8, 0.7]}}}, "in_rev-vdW-DF2": {"apart": {"CHCH2CHC*": "C to 3 Ir; C to 1 Ir; C to 2 Ir", "CCH2CHC*": "C to 2 Ir; C to 1 Ir; C to 3 Ir", "H*": "H to 2 Ir"}, "along_the_path": {"before": {"eV_against_the_top_on_the_structures_mesh": -0.15, "parting_C7–H8_Å": 1.12, "bonded": "C to 3 Ir; C to 1 Ir; C to 2 Ir"}, "top": {"eV_against_the_top_on_the_structures_mesh": 0.0, "parting_C7–H8_Å": 1.45, "bonded": "C to 3 Ir (×2); C to 1 Ir; H to 1 Ir"}, "after": {"eV_against_the_top_on_the_structures_mesh": -0.6, "parting_C7–H8_Å": 2.65, "bonded": "C to 3 Ir (×2); C to 1 Ir; H to 1 Ir"}}, "at_the_top": {"bonds_to_the_slab_Å": {"C1–Ir(s)": [1.96, 2.01, 2.17], "C2–Ir(s)": [2.36], "C7–Ir(s)": [2.03, 2.07, 2.11], "H8–Ir(s)": [1.71]}, "own_bonds_Å": {"C1–C2": 1.41, "C2–H3": 1.09, "C2–C4": 1.53, "C4–H5": 1.11, "C4–H6": 1.1, "C4–C7": 1.53}, "bader_charge_e": -0.58, "bader_charges_e": {"C1": -0.39, "C2": -0.06, "H3": 0.08, "C4": 0.07, "H5": 0.04, "H6": 0.04, "C7": -0.36, "H8": -0.01}, "work_function_eV": {"clean": 5.53, "with_it": 4.98}, "d_band_centre_of_the_bonded_atoms_when_clean_eV": -2.05, "largest_move_of_a_slab_atom_Å": 0.16, "wavenumbers_cm-1": "684i 177 269 285 345 396 487 498 522 600 699 799 897 910 1011 1105 1153 1211 1342 1399 1833 2891 2962 3057", "structure_Å": "C1 0.00 0.00 1.08; C2 -0.40 -1.20 1.70; H3 -1.35 -1.30 2.24; C4 0.78 -2.08 2.12; H5 1.13 -1.73 3.11; H6 0.50 -3.14 2.22; C7 1.84 -1.86 1.04; H8 3.11 -2.16 1.68; Ir(s) -0.82 -1.07 -0.62; Ir(s) -0.52 1.61 0.08; Ir(s) 1.72 -0.09 0.05; Ir(s) 1.29 -2.81 -0.71; Ir(s) 3.73 -1.98 0.10"}}, "run_times": ["a search for a fragment's poses with the learned potential PET-MAD (80 atoms): 642 s on 16 vCPUs (Intel Xeon).", "a search for a step's saddles with the learned potential PET-MAD (80 atoms): 1,039 s on 16 vCPUs (Intel Xeon).", "rev-vdW-DF2 search for a saddle and its ends in our DFT code, with the learned potential PET-MAD choosing the steps (80 atoms): 829 s on 16 vCPUs (Intel Xeon).", "rev-vdW-DF2 relaxation of a slab in our DFT code (72 atoms): 37 s on 16 vCPUs (AMD EPYC).", "rev-vdW-DF2 single point on a slab in our DFT code, with a search for lower electronic states, 3 runs (72 to 80 atoms): 23 to 1,238 s each on 16 vCPUs (AMD EPYC, Intel Xeon).", "r²SCAN+rVV10 single point on a slab in our DFT code, with a search for lower electronic states, 2 runs (72 to 80 atoms): 120 to 512 s each on 16 vCPUs (AMD EPYC, Intel Xeon).", "optB88-vdW single point on a slab in our DFT code, with a search for lower electronic states, 2 runs (72 to 80 atoms): 48 to 84 s each on 16 vCPUs (AMD EPYC).", "RPBE single point on a slab in our DFT code, with a search for lower electronic states, 2 runs (72 to 80 atoms): 37 to 50 s each on 16 vCPUs (AMD EPYC).", "searches for saddles and their ends with a learned potential, and not DFT (80 atoms): 30 s on one shared H100.", "rev-vdW-DF2 force constants of an adsorbate by finite differences in our DFT code, 2 runs (80 atoms): 391 to 646 s each on 16 vCPUs (AMD EPYC, Intel Xeon)."]}